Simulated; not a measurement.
{"formula": "Zr3TiO", "space_group": "Pm-3m", "property": "surface energy and work function", "of": {"face": "(1 1 0)", "termination": "half a plane of Zr, with ZrTiO at 1.58 Å beneath it as cut"}, "method": {"name": "r²SCAN on a slab", "program": "dft", "known_error": "In our r²SCAN tests, work functions were 0.2 eV too low on average and up to 0.7 (37 faces of 16 crystals), and five elements' mean surface energies within 21% of measurement; compounds' are untested."}, "notes": ["The surface stress is rough: in our test on one face of a metal, it went from 0.8 to 1.9 N/m with the mesh and the thickness.", "The cut leaves half of one plane on each side, and a face that ends in a whole plane can have very different values.", "The cut breaks 28.2 Zr–Zr (3.17 Å), 21.2 Zr–Ti (3.17 Å) and 7.1 Zr–O (2.24 Å) bonds per nm², for the two new faces together.", "The slab is bare and stoichiometric. A learned potential (PET-OMat) chose its cut and starting positions, from which r²SCAN relaxed it. A reconstruction may have been missed, and no other thickness was tried."], "structure": {"cell": {"a": 4.476}, "sites": [["Zr", "3c", 0, 0.5, 0.5], ["Ti", "1a", 0, 0, 0], ["O", "1b", 0.5, 0.5, 0.5]], "relaxed_in": "r²SCAN", "starting_structure": "a calculated one from the Alexandria database", "slab": {"atoms": 25, "thickness_A": 15.8, "surface_cell": {"a": 4.48, "b": 6.33, "gamma": 90.0}}}, "values": {"surface_energy_J_per_m2": 2.04, "work_function_eV": 3.07, "tensile_surface_stress_averaged_over_directions_N_per_m": 1.9, "outer_atoms_move_out_from_slab_middle_A": {"Zr": -0.53}}, "ground_state": {"method": "r²SCAN", "program": "dft", "energy_above_hull_meV_per_atom": 77, "magnetic_order": "none"}, "notes_on_the_results": {"notes": ["Another cut of this face gives 2.05 J/m², as the mean of its two sides."]}, "run_times": {"this_property": ["The learned potential PET-OMat, first guess at the structure, which DFT may not use (5 atoms): 10 s on 4 vCPUs (AMD EPYC).", "The learned potential PET-OMat, screening and relaxations of candidate slabs, 3 runs (at most 112 atoms): from 41 s (1 face) to 2.1 min (7 faces) on 16 vCPUs (AMD EPYC), summing to 3.8 min.", "r²SCAN relaxation in a fixed cell, 2 runs (cell with vacuum): 44 s (15 atoms, 81 k-points, 5 steps) and 48 s (30 atoms, 36 k-points, 6 steps) on 4 vCPUs.", "r²SCAN single point, 4 runs: from 14 s (5 atoms, 2,535 k-points) to 2.0 min (30 atoms, 81 k-points, cell with vacuum) on 4 vCPUs, summing to 3.3 min.", "r²SCAN relaxation in a fixed cell, 3 runs (cell with vacuum): from 65 s (25 atoms, 54 k-points, 5 steps) to 99 s (60 atoms, 24 k-points, 8 steps) on 16 vCPUs, summing to 4.2 min.", "r²SCAN single point, 2 runs (25 atoms, 117 k-points, cell with vacuum): 51 to 81 s each on 16 vCPUs (Intel Xeon).", "r²SCAN single point, 2 runs: 72 s (5 atoms, 2,457 k-points) and 81 s (10 atoms, 1,170 k-points) on 4 vCPUs.", "r²SCAN single point (60 atoms, 45 k-points, cell with vacuum): 5 s on one H100 GPU.", "Together these used 3.2 vCPU-hours and 5 s of an H100.", "These runs were for 5 cuts of its faces together."]}}